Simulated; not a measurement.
{"formula": "Pd2Pt3Zn", "space_group": "Fddd", "property": "electric field gradients and quadrupole couplings", "method": {"name": "r²SCAN", "program": "our DFT code", "known_error": "These runs use's own PAW data, which differ from the ground state's."}, "notes": ["The gradients are for atoms at rest. Vzz is the tensor's principal value of largest size. A coupling is the size of eQVzz/h, for the isotope's tabulated quadrupole moment Q (Stone, IAEA, INDC(NDS)-0833, 2021). A site's number counts its element's sites in the structure's order.", "Spin–orbit coupling is left out, which can move the gradients at and beside Pt. In our tests it moved some heavy elements' by next to nothing, and Bi's in Bi₂Se₃ by over half."], "caution": "Some of these results are doubtful; see the notes after them.", "values": {"sites": {"Pd": {"Vzz_1e21_V_per_m2": -1.16, "asymmetry": 0.48, "isotope": "105Pd", "quadrupole_coupling_size_MHz": 18.5, "highest_NQR_line_MHz": 5.31}, "Pt1": {"Vzz_1e21_V_per_m2": -4.22, "asymmetry": 0.12, "Vzz_axis": "along b"}, "Pt2": {"Vzz_1e21_V_per_m2": 2.3, "asymmetry": 0.16, "Vzz_axis": "at 49° to its shortest bond (to Pt)"}, "Zn": {"Vzz_1e21_V_per_m2": 0.96, "asymmetry": 0.38, "isotope": "67Zn", "quadrupole_coupling_size_MHz": 2.83, "highest_NQR_line_MHz": 0.826}}}, "structure": {"origin_choice": 2, "cell": {"a": 5.522, "b": 7.771, "c": 16.596}, "sites": [["Pd", "16g", 0.125, 0.125, 0.456], ["Pt", "8a", 0.125, 0.125, 0.125], ["Pt", "16g", 0.125, 0.125, 0.2904], ["Zn", "8b", 0.125, 0.125, 0.625]], "relaxed_in": "r²SCAN", "starting_structure": "a guess, made by putting other elements into another crystal's structure, and relaxing or resizing it with learned potentials"}, "ground_state": {"method": "r²SCAN", "program": "our DFT code", "energy_above_hull_meV_per_atom": 0, "magnetic_order": "none"}, "notes_on_the_results": {"notes": ["At Pt2, a coarser mesh of k-points changes the gradient by 6%.", "By Löwdin's projections in our DFT code, Pt1's d orbitals hold 9.00 electrons, and dxy + dx²−y² − (dxz + dyz)/2 − dz² is +0.02, with z along the axis of Vzz; Pt2's d orbitals hold 9.04 electrons, and dxy + dx²−y² − (dxz + dyz)/2 − dz² is −0.03, with z along the axis of Vzz. These counts move charge from anions to cations, so they compare only between sites with like neighbours, and to about 0.03 electron. A positive imbalance makes Vzz more positive, but uneven p orbitals, which aren't counted, often outweigh it.", "The gradient at Pd, Pt1 and Pt2 is what is left of large parts that cancel. In our repeats of gradients over 0.3 × 10²¹ V/m² that passed our other checks, our DFT code's and VASP's sizes differed by over a quarter at 3 of 36 sites of Pd.", "At Pd and Zn, a coarser mesh of k-points may change the gradient by up to a quarter, or by 0.04 × 10²¹ V/m² where it is small.", "We haven't compared a gradient at Pt1 and Pt2 with measurement, so the known error doesn't cover it.", "The remaining notes are on the crystal's structure and ground state.", "Learned potentials relaxed some other structures of this formula and put them higher, and DFT didn't calculate them, so one may still be lower."]}, "run_times": {"this_property": ["Our DFT code, r²SCAN single point with electric field gradients (12 atoms, 1,080 k-points): 82 s on 4 vCPUs (Intel Xeon).", "Our DFT code, r²SCAN single point with electric field gradients on a coarser k-mesh as a check (12 atoms, 495 k-points): 53 s on 4 vCPUs (Intel Xeon).", "Our DFT code, r²SCAN single point (12 atoms, 495 k-points): 60 s on 4 vCPUs (AMD EPYC).", "Together these used 13 vCPU-minutes."]}}